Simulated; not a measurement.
{"formula": "SrTiO3", "space_group": "I4/mcm", "property": "point defect", "of": {"defect": "Ni on Ti's site"}, "method": {"name": "r²SCAN supercell at one k-point, searched from several starting structures in PBEsol, relaxed in VASP, given its energies by single points in our DFT code, corrected for its size, and set against HSE06's band edges", "program": "VASP 6.6.1 for the supercells' structures, with our DFT code for their energies, our DFT code for the band edges and the permittivity, and pydefect 0.10.1 for the correction", "known_error": "Twenty-nine levels of Ti to Cu, nearly all in tetrahedral semiconductors, were 0.2 eV from measured ones on average, but both in gaps of over 3.5 eV were 0.8 too high; formation energies were 0.5 eV off for Schottky and Frenkel pairs, nearly all in halides, and a like calculation of neutral oxygen vacancies was 0.8 eV off. All those tests but the oxygen vacancies' had VASP's energies for the supercells, and not our DFT code's. The cells weren't relaxed again in our DFT code, which would usually change the energies only slightly. A capture's relaxation and emission peak are more sensitive to that."}, "notes": ["Charges from 0 to −4 were calculated, in a supercell of 60 atoms whose images lie 9.6 Å apart. There, at one mean-value k-point, away from Γ, VASP relaxed 20 defect structures with PBEsol, and then, with r²SCAN, the best at each charge that the defect held. A relaxation stops, often at its first step in the second functional, once it is predicted to gain under 4 meV more in the first or 8 meV in the second, and that gain is counted. One that runs out of steps may have up to 50 meV left. The size correction (after Kumagai and Oba) uses a static permittivity taken as over 200. In our DFT code's perturbation theory with r²SCAN a polar vibration is imaginary, at 88i cm⁻¹, so the crystal has no static permittivity of its own, and that vibration is taken as real and very soft.", "Only the nearest neighbours are listed, so longer bonds may be left out. In such a compound of Ti, HSE06's gap may be too wide as well as too narrow, and the levels' depths err with it. The edges' error also passes into the formation energies of charged states, and of those with a shallow or localised carrier.", "The remaining notes are on the crystal's structure and ground state.", "The gap in r²SCAN is typically 20 to 30% too narrow, by our tests."], "caution": "Some of these results are doubtful; see the notes after them.", "values": {"host_band_gap_eV": 3.39, "stable_charges": [0, -2], "further_charges_may_be_stable": true, "transition_levels": [{"charges": "0/-2", "above_valence_band_eV": 1.48, "below_conduction_band_eV": 1.91}], "formation_energy_with_fermi_level_at_valence_band_top_eV": {"0": 0.65, "-1": 2.19, "-2": 3.6}, "formation_energy_with_fermi_level_in_mid_gap_eV": 0.22, "growth_for_these_energies": {"favours_the_defect": "most", "chemical_potentials_from_elements_at_0_K_eV": {"Ni": -1.12, "Ti": -8.62}, "in_equilibrium_with": ["solid SrNiO₃ from our own calculations"]}, "unpaired_electrons": {"0": 0, "-2": 2}, "capture_of_a_carrier": {"charge_before": 0, "captures": "electron", "zero_phonon_line_eV": 1.84, "relaxation_energy_eV": 0.94, "mean_phonon_energy_meV": 78, "huang_rhys_factor": 12.1, "classical_barrier_to_nonradiative_capture_eV": 0.21, "emission_peak_if_radiative_eV": 0.9, "emission_width_at_300_K_eV": 0.67}}, "structure": {"cell": {"a": 5.518, "c": 7.827}, "sites": [["Sr", "4b", 0, 0.5, 0.25], ["Ti", "4c", 0, 0, 0], ["O", "4a", 0, 0, 0.25], ["O", "8h", 0.2333, 0.7333, 0]], "relaxed_in": "r²SCAN", "starting_structure": "a calculated one from the Materials Project"}, "ground_state": {"method": "r²SCAN", "program": "our DFT code", "energy_above_hull_meV_per_atom": 0, "magnetic_order": "none"}, "notes_on_the_results": {"notes": ["By its imaginary polar vibration the perfect crystal would distort at 0 K, and these numbers are for the undistorted form.", "Aligned by the mean electrostatic potential, HSE06's valence-band top lies 0.70 eV below r²SCAN's, and its conduction-band bottom 0.40 eV above r²SCAN's, whose gap is 2.29 eV with the supercell's settings. Unless it is said below, a deep level stays put while those edges move, so its depth changes by that edge's shift.", "The formation energies and levels are from single points in our DFT code with r²SCAN, at the same k-point, on the structures that VASP relaxed: the perfect cell's and the defect's at charges of 0, −1, −2 and −4. The elements' energies are our DFT code's too, as the chemical potentials are. The structures, the spins, the orbitals that decide which states count and the relaxation that follows a capture are VASP's. So are r²SCAN's own gap and band edges above.", "The level (0/−2) takes more than one electron at once, but there the charge −1 lies 0.07 eV higher, so near that a negative U isn't shown.", "At a charge of −2, with two unpaired electrons and 80% of the atoms' spin on one Ni, it has 6 O at 2.02 Å, where Ti had 6 O at 1.96 Å. At a charge of 0, it has 6 O at 1.90 Å, where Ti had 6 O at 1.96 Å.", "At a charge of 0 the defect can capture an electron from the conduction-band bottom, which frees 1.84 eV. The atoms then move, by 1.5 amu^½ Å in mass-weighted distance, and give 0.94 eV to phonons, so the emission peaks at 0.90 eV. Of that relaxation, 0.37 eV is the correction for the cell's size, mostly for the ions' polarisation beyond it. The motion and its forces are only those within the cell. By the forces that set off that motion, the phonons' mean energy is 78 meV, and so the Huang–Rhys factor is 12. That makes the band 0.64 eV wide at half its height in the cold, and 0.67 eV at 300 K. The two states' parabolas cross 0.21 eV up, which is the classical barrier to capture without light. Any error in HSE06's gap passes into these energies. This capture is at the level (0/−1), 1.54 eV above the valence-band top and 1.84 eV below the conduction-band bottom. That isn't among the levels above, since the state at a charge of −1 misses being stable by 0.07 eV where it comes nearest. In that state, with one unpaired electron and 72% of the atoms' spin on one Ni, it has 6 O at 1.90 to 2.03 Å, where Ti had 6 O at 1.96 Å. Stiff modes rule the phonons' mean energy, so the Huang–Rhys factor is a lower bound. This isn't the light of a transition within Ni's own d or f shells, which wasn't calculated. In our tests in GaN, this method's emission peaks were 0.15 to 0.9 eV too low.", "Where Ni has a partly filled d or f shell, its levels are less sure, since r²SCAN misplaces such a shell. No run was made at a positive charge, since the search stops where PBEsol shows no level of the defect's own for more holes, so such a state isn't ruled out.", "These numbers aren't settled, and are only for information. With the Fermi level at the valence-band top, the formation energy came out at 11.85 eV at a charge of −4.", "O₂ is taken as no richer than at 1000 K and 1 bar, and all else is at 0 K. With the Fermi level less than 1.58 eV below the conduction-band bottom its energy is below zero, so it would form until it had pushed the Fermi level back."]}, "run_times": {"this_property": ["Our DFT code, r²SCAN single point, 7 runs: from 5 s (10 atoms, 75 k-points) to 1.8 min (60 atoms, 1 k-point, spin-polarised, charged cell) on 4 vCPUs, summing to 5.8 min.", "Our DFT code, HSE06 single point with band energies (10 atoms, 75 k-points, bands at 3 k-points): 20 s on 16 vCPUs (AMD EPYC).", "Our DFT code, r²SCAN single point with band energies (10 atoms, 6×6×6 k-mesh, bands at 4 k-points): 7 s on 4 vCPUs (AMD EPYC).", "Our DFT code, r²SCAN DFPT Γ-point phonons, permittivity and Born charges with their ground state (10 atoms, 5×5×5 k-mesh, further k-points of its own for the field's response): 16 s on 16 vCPUs (AMD EPYC).", "pydefect, finite-size charge corrections, 22 runs: 2 to 4 s each on 4 vCPUs (AMD EPYC), summing to 58 s.", "Its runs, timed or not, include those on the perfect crystal, and any on an element, but not those behind its hull of competing phases."]}}